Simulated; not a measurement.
{"subject": "A step of wet etching: the Si–O bond of Si(OSi(OH)₃)(OH)₂–OSi(OH)₃, attacked in water by HF with H₃O⁺, with 3 further water molecules", "context": "The cluster is a free molecule that stands for one site of SiO₂, with no lattice to hold it. The etchant is met in acidified HF. Clusters and etchants are crossed systematically, so this needn't be a workable etch, and one step's rate isn't a film's etch rate.", "cluster_smiles": "O[Si](O)(O)O[Si:1](O)(O)[O:2][Si](O)(O)O", "etchant_smiles": "[FH:3].[OH3+]", "numbered_atoms": "1 is the centre, 2 leaves it, and 3 or an atom like it attacks. Protons on N, O, S and halogens are free to move, so the names are of the starting forms.", "total_charge": 1, "method": {"search": "A learned potential (OrbMol-v2), with a correction for the solvent that we fitted to DFT, searched at random for the complexes, intermediates and saddles, with protons passing directly or by way of the other molecules. It kept only paths on which the named etchant breaks the named bond, though a water may bind the centre too, and which leave the cluster's other bonds whole. So an attack by another of the molecules, on another bond or on a capping group may be faster. Most of that search ran on a quicker network that we taught to copy the potential, which then refined the lowest. All structures are closed shells, so no path by way of radicals, or of the solid's own electrons and holes, was searched.", "structures_and_vibrations": "B3LYP-D4 in PySCF, in a C-PCM continuum of water with SMD's radii (but at least 2 Å for metals), then converged the lowest candidates, followed each saddle downhill to both its ends by relaxations in short steps, and gave the vibrations, by differences of its forces. Its basis is def2-SVP on H to F, and def2-TZVP on heavier atoms without the main groups' f functions, with diffuse functions on N, chalcogens and halogens. Every structure, vibration and energy here is from DFT or beyond. ", "energies": "Final energies are single points by PySCF, in the def2-TZVPD basis with density fitting, in SMD's continuum of water at 25 °C, with SMD18's radii for Br and I and at least 2 Å for each metal. Elements past Kr have def2's scalar-relativistic core potentials, and there is no other relativity, no spin–orbit coupling and no counterpoise correction. The second continuum is C-PCM, with 1.2 times the van der Waals radii (1.32 Å for H, and at least 2.4 Å for metals) and no surface tensions. The values in a vacuum are on the same structures. There most ions with two or more negative charges don't bind their last electrons, which only the basis holds in. CCSD(T) is a composite estimate of its basis limit in a vacuum, with ωB97M-V's solvation energy added: Hartree–Fock in quadruple zeta, MP2's correlation extrapolated from triple and quadruple zeta (both by PySCF), and Psi4's DLPNO-CCSD(T) less its local MP2 in triple zeta, with its normal cut-offs, but for a tight one on pairs and looser ones on triples. The bases are jun-cc-pV(n+d)Z for H, B to F and Al to Cl, cc-pwCVnZ for the d block, and aug-cc-pwCVnZ less its highest diffuse shell for the heavier p block, with core potentials from Cu on. The d block's outer cores and the heavier p block's d shells are correlated, and other cores are frozen. On 14 small reactions of ours, the local approximation was 0.014 eV (0.6% of their mean size) from canonical CCSD(T) on average, and at most 0.04 eV (3%), and bound every complex a little too weakly.", "charges_and_bond_orders": "Charges, Wiberg's bond orders (both in intrinsic atomic orbitals) and frontier levels are ωB97M-V's in SMD. Atoms are numbered by their lines in that point's own structure, and angles are in degrees.", "free_energies": "A free energy adds to each method's energy the zero-point and thermal terms of a rigid rotor and harmonic oscillator, with Grimme's free-rotor entropy for soft modes, at 1 mol/L. Each state is the lowest arrangement that was found for it, with no symmetry number or entropy of conformers, so values are for one bond. Changes of conformer and of hydrogen bonds, the moves of protons away from an intermediate's centre or within the reactants' and products' complexes, and a metal's uptake of water are all taken to be fast.", "barriers_and_rates": "The barrier is the largest rise in free energy along the path, from the separate reactants, their complex, or any intermediate that is reached before that rise's top. B3LYP-D4, with estimated thermal terms, judges which minima off the path are so reached. But where such a minimum seemed deep enough to raise the barrier, and its way in lay within about 30 kJ/mol of that top, ωB97M-V at 25 °C settles it for all methods. Every method's barrier is along the path that is lowest by ωB97M-V, which needn't be its own lowest. Rates are Eyring's, with no tunnelling or recrossing. The continuum is that of pure water at 25 °C at every temperature, which is a rough stand-in for a hot or concentrated bath, and its own entropy is counted in the energy. Bringing molecules together costs a gas's entropy here, so a barrier from the separate reactants probably grows too fast with temperature, by roughly 15 kJ/mol in 100 K, and these rates give no reliable activation energy."}, "known_errors": "These calculations missed their check against measurements, in every method. On 31 measured rates of molecules in water, ωB97M-V's barriers are 13 kJ/mol (17%) off on average, which is over a hundredfold in rate. It orders 49 of 53 clearly different pairs of molecules' rates rightly, but its differences are about as far off as the measured ones are large. Against 19 etch rates of Si, Ge and their compounds, each taken as one site's barrier, it's 27 kJ/mol (30%) off, and orders only 16 of 21 clear pairs rightly, so it doesn't predict selectivities. Its 22 activation energies are 30 kJ/mol (51%) too low on average. No molecule tested an oxidation, fluoride's attack on Si, or any bond of Si or Ge but Si–O, and nothing tested HfO₂, ZrO₂, a low-k film or any III–V compound but AlN. For Si–O bonds, ωB97M-V's barriers are 13 kJ/mol (19%) too high on average for four methylsiloxanes with H₃O⁺ and OH⁻, but 30 (30%) too low against six etch rates of silica. In our own tests, three new searches in place of the one, with an earlier and less thorough way of following them up, moved 102 barriers by 4 kJ/mol (6%) on average, 13 of them by over 10, and by at most 26. Converging and vibrating the structures again in a triple-zeta basis on every atom moved 21 smaller cases' barriers by 1.2 kJ/mol (1.4%) on average, and by at most 4. The forces leave out the grid's response. Adding it, on a finer grid, moved 34 structures' free energies by 0.3 kJ/mol on average (0.4% of a typical barrier), and by at most 3.", "separate_reactants": {"about": "The zero of every level is the cluster alone at 1 mol/L, and the etchant together with its waters at 1 mol/L, each in the continuum. That leaves out the coming together of HF and H₃O⁺ from a dilute bath, whose free energy is +21 kJ/mol by ωB97M-V at 1 mol/L, from three waters round each.", "cluster": {"centre": "Si6", "centre's_charge": 1.98, "centre's_neighbours": [{"atoms": "Si6–O9", "group": "O(Si), which leaves", "length_ang": 1.627, "bond_order": 0.71, "charge": -1.02, "hydrogen_bonds_accepted": 0}, {"atoms": "Si6–O5", "group": "O(Si)", "length_ang": 1.629, "bond_order": 0.7, "charge": -1.02, "hydrogen_bonds_accepted": 0, "angle_from_the_leaving_atom": 108}, {"atoms": "Si6–O7", "group": "OH", "length_ang": 1.628, "bond_order": 0.77, "charge": -0.91, "hydrogen_bonds_accepted": 0, "angle_from_the_leaving_atom": 112}, {"atoms": "Si6–O8", "group": "OH", "length_ang": 1.626, "bond_order": 0.77, "charge": -0.91, "hydrogen_bonds_accepted": 0, "angle_from_the_leaving_atom": 106}], "highest_filled_eV": -11.515, "lowest_empty_eV": 0.442}, "etchant_with_its_waters": {"molecules": "HF + H₃O⁺ + 3 H₂O", "highest_filled_eV": -12.274, "imaginary_modes_counted_as_real_per_cm": ["30i"]}}, "mechanism": "associative: the centre takes a new group, and the bond breaks afterwards", "lowest_path_found": [{"point": "the reactants' complex", "molecules": "Si₃H₈O₁₀ + HF + H₃O⁺ + 3 H₂O", "free_energy_at_25_C_kJ_per_mol": {"ωB97M-V": 15.4, "PBE0-D3(BJ)": 8.2, "r²SCAN-D4": 7.9, "LC-ωPBE-D3(BJ)": 16.8, "ωB97M-V in C-PCM": 18.4}, "energy_without_thermal_terms_by_ωB97M-V_kJ_per_mol": -63.9, "centre": "Si6", "centre's_charge": 1.97, "centre's_neighbours": [{"atoms": "Si6–O9", "group": "O(Si), which leaves", "length_ang": 1.629, "bond_order": 0.7, "charge": -1.01, "hydrogen_bonds_accepted": 0}, {"atoms": "Si6–O5", "group": "O(Si)", "length_ang": 1.618, "bond_order": 0.72, "charge": -1.02, "hydrogen_bonds_accepted": 0, "angle_from_the_leaving_atom": 109}, {"atoms": "Si6–O7", "group": "OH", "length_ang": 1.636, "bond_order": 0.73, "charge": -0.88, "hydrogen_bonds_accepted": 1, "angle_from_the_leaving_atom": 111}, {"atoms": "Si6–O8", "group": "OH", "length_ang": 1.62, "bond_order": 0.79, "charge": -0.92, "hydrogen_bonds_accepted": 0, "angle_from_the_leaving_atom": 110}]}, {"point": "saddle 1", "what": "Between the two ends of its descents, Si6–F14 forms and H35 moves from O18 to O8.", "unstable_mode_per_cm": "185i", "that_mode_mostly_changes": ["Si6–F14"], "free_energy_at_25_C_kJ_per_mol": {"ωB97M-V": 54.4, "PBE0-D3(BJ)": 54.0, "r²SCAN-D4": 47.1, "LC-ωPBE-D3(BJ)": 58.7, "ωB97M-V in C-PCM": 58.5}, "energy_without_thermal_terms_by_ωB97M-V_kJ_per_mol": -29.2, "centre": "Si6", "centre's_charge": 1.93, "centre's_neighbours": [{"atoms": "Si6–O9", "group": "O(Si), which leaves", "length_ang": 1.629, "bond_order": 0.69, "charge": -1.01, "hydrogen_bonds_accepted": 0}, {"atoms": "Si6–O5", "group": "O(Si)", "length_ang": 1.633, "bond_order": 0.7, "charge": -1.02, "hydrogen_bonds_accepted": 0, "angle_from_the_leaving_atom": 117}, {"atoms": "Si6–O7", "group": "OH", "length_ang": 1.641, "bond_order": 0.77, "charge": -0.9, "hydrogen_bonds_accepted": 0, "angle_from_the_leaving_atom": 118}, {"atoms": "Si6–O8", "group": "OH", "length_ang": 1.723, "bond_order": 0.57, "charge": -0.83, "hydrogen_bonds_accepted": 1, "angle_from_the_leaving_atom": 100}, {"atoms": "Si6–F14", "group": "F", "length_ang": 2.103, "bond_order": 0.25, "charge": -0.6, "hydrogen_bonds_accepted": 2, "angle_from_the_leaving_atom": 84}], "other_changing_bonds": [{"atoms": "O8–H35", "length_ang": 1.391, "bond_order": 0.26}, {"atoms": "O18–H35", "length_ang": 1.078, "bond_order": 0.56}]}, {"point": "intermediate 1", "what": "an adduct", "molecules": "Si₃H₉O₁₀F + H₃O⁺ + 3 H₂O", "free_energy_at_25_C_kJ_per_mol": {"ωB97M-V": 20.1, "PBE0-D3(BJ)": 25.4, "r²SCAN-D4": 21.0, "LC-ωPBE-D3(BJ)": 28.1, "ωB97M-V in C-PCM": 17.3}, "energy_without_thermal_terms_by_ωB97M-V_kJ_per_mol": -66.1, "centre": "Si6", "centre's_charge": 1.94, "centre's_neighbours": [{"atoms": "Si6–O9", "group": "O(Si), which leaves", "length_ang": 1.643, "bond_order": 0.68, "charge": -1.02, "hydrogen_bonds_accepted": 0}, {"atoms": "Si6–O5", "group": "O(Si)", "length_ang": 1.639, "bond_order": 0.68, "charge": -1.02, "hydrogen_bonds_accepted": 0, "angle_from_the_leaving_atom": 117}, {"atoms": "Si6–O7", "group": "OH", "length_ang": 1.64, "bond_order": 0.77, "charge": -0.9, "hydrogen_bonds_accepted": 0, "angle_from_the_leaving_atom": 121}, {"atoms": "Si6–O8", "group": "OH₂", "length_ang": 1.992, "bond_order": 0.35, "charge": -0.71, "hydrogen_bonds_accepted": 0, "angle_from_the_leaving_atom": 88}, {"atoms": "Si6–F14", "group": "F", "length_ang": 1.705, "bond_order": 0.49, "charge": -0.59, "hydrogen_bonds_accepted": 1, "angle_from_the_leaving_atom": 93}]}, {"point": "saddle 2", "what": "Between the two ends of its descents, H23 moves from O8 to O18.", "unstable_mode_per_cm": "478i", "that_mode_mostly_changes": ["O8–H23", "O18–H23"], "free_energy_at_25_C_kJ_per_mol": {"ωB97M-V": 40.0, "PBE0-D3(BJ)": 38.6, "r²SCAN-D4": 32.6, "LC-ωPBE-D3(BJ)": 41.4, "ωB97M-V in C-PCM": 41.3}, "energy_without_thermal_terms_by_ωB97M-V_kJ_per_mol": -35.9, "note": "By ωB97M-V, with the thermal terms, it lies under a neighbouring minimum, and so is no barrier from that side.", "centre": "Si6", "centre's_charge": 1.93, "centre's_neighbours": [{"atoms": "Si6–O9", "group": "O(Si), which leaves", "length_ang": 1.661, "bond_order": 0.66, "charge": -1.02, "hydrogen_bonds_accepted": 0}, {"atoms": "Si6–O5", "group": "O(Si)", "length_ang": 1.659, "bond_order": 0.65, "charge": -1.01, "hydrogen_bonds_accepted": 0, "angle_from_the_leaving_atom": 116}, {"atoms": "Si6–O7", "group": "OH", "length_ang": 1.656, "bond_order": 0.75, "charge": -0.91, "hydrogen_bonds_accepted": 0, "angle_from_the_leaving_atom": 120}, {"atoms": "Si6–O8", "group": "OH", "length_ang": 1.792, "bond_order": 0.49, "charge": -0.79, "hydrogen_bonds_accepted": 1, "angle_from_the_leaving_atom": 94}, {"atoms": "Si6–F14", "group": "F", "length_ang": 1.775, "bond_order": 0.44, "charge": -0.6, "hydrogen_bonds_accepted": 1, "angle_from_the_leaving_atom": 89}], "other_changing_bonds": [{"atoms": "O8–H23", "length_ang": 1.245, "bond_order": 0.38}, {"atoms": "O18–H23", "length_ang": 1.172, "bond_order": 0.45}]}, {"point": "intermediate 2", "what": "an adduct", "molecules": "Si₃H₈O₁₀F⁻ + 2 H₃O⁺ + 2 H₂O", "free_energy_at_25_C_kJ_per_mol": {"ωB97M-V": 45.8, "PBE0-D3(BJ)": 45.0, "r²SCAN-D4": 39.4, "LC-ωPBE-D3(BJ)": 48.0, "ωB97M-V in C-PCM": 47.9}, "energy_without_thermal_terms_by_ωB97M-V_kJ_per_mol": -35.5, "centre": "Si6", "centre's_charge": 1.93, "centre's_neighbours": [{"atoms": "Si6–O9", "group": "O(Si), which leaves", "length_ang": 1.666, "bond_order": 0.65, "charge": -1.02, "hydrogen_bonds_accepted": 0}, {"atoms": "Si6–O5", "group": "O(Si)", "length_ang": 1.663, "bond_order": 0.64, "charge": -1.01, "hydrogen_bonds_accepted": 0, "angle_from_the_leaving_atom": 116}, {"atoms": "Si6–O7", "group": "OH", "length_ang": 1.66, "bond_order": 0.75, "charge": -0.91, "hydrogen_bonds_accepted": 0, "angle_from_the_leaving_atom": 120}, {"atoms": "Si6–O8", "group": "OH", "length_ang": 1.763, "bond_order": 0.54, "charge": -0.84, "hydrogen_bonds_accepted": 1, "angle_from_the_leaving_atom": 95}, {"atoms": "Si6–F14", "group": "F", "length_ang": 1.796, "bond_order": 0.42, "charge": -0.6, "hydrogen_bonds_accepted": 1, "angle_from_the_leaving_atom": 88}]}, {"point": "saddle 3", "what": "Between the two ends of its descents, H28 moves from O16 to O9.", "unstable_mode_per_cm": "534i", "that_mode_mostly_changes": ["O9–H28", "O16–H28"], "free_energy_at_25_C_kJ_per_mol": {"ωB97M-V": 36.5, "PBE0-D3(BJ)": 37.4, "r²SCAN-D4": 31.1, "LC-ωPBE-D3(BJ)": 39.3, "ωB97M-V in C-PCM": 39.1}, "energy_without_thermal_terms_by_ωB97M-V_kJ_per_mol": -41.1, "note": "By ωB97M-V, with the thermal terms, it lies under a neighbouring minimum, and so is no barrier from that side.", "centre": "Si6", "centre's_charge": 1.94, "centre's_neighbours": [{"atoms": "Si6–O9", "group": "O(Si), which leaves", "length_ang": 1.874, "bond_order": 0.41, "charge": -0.93, "hydrogen_bonds_accepted": 1}, {"atoms": "Si6–O5", "group": "O(Si)", "length_ang": 1.652, "bond_order": 0.67, "charge": -1.02, "hydrogen_bonds_accepted": 0, "angle_from_the_leaving_atom": 90}, {"atoms": "Si6–O7", "group": "OH", "length_ang": 1.682, "bond_order": 0.67, "charge": -0.85, "hydrogen_bonds_accepted": 1, "angle_from_the_leaving_atom": 85}, {"atoms": "Si6–O8", "group": "OH", "length_ang": 1.665, "bond_order": 0.71, "charge": -0.89, "hydrogen_bonds_accepted": 1, "angle_from_the_leaving_atom": 87}, {"atoms": "Si6–F14", "group": "F", "length_ang": 1.693, "bond_order": 0.52, "charge": -0.64, "hydrogen_bonds_accepted": 0, "angle_from_the_leaving_atom": 176}], "other_changing_bonds": [{"atoms": "O9–H28", "length_ang": 1.229, "bond_order": 0.39}, {"atoms": "O16–H28", "length_ang": 1.189, "bond_order": 0.44}]}, {"point": "intermediate 3", "what": "an adduct", "molecules": "Si₃H₉O₁₀F + H₃O⁺ + 3 H₂O", "free_energy_at_25_C_kJ_per_mol": {"ωB97M-V": 34.1, "PBE0-D3(BJ)": 39.8, "r²SCAN-D4": 34.9, "LC-ωPBE-D3(BJ)": 41.9, "ωB97M-V in C-PCM": 34.9}, "energy_without_thermal_terms_by_ωB97M-V_kJ_per_mol": -51.5, "centre": "Si6", "centre's_charge": 1.95, "centre's_neighbours": [{"atoms": "Si6–O9", "group": "OH(Si), which leaves", "length_ang": 2.011, "bond_order": 0.3, "charge": -0.85, "hydrogen_bonds_accepted": 0}, {"atoms": "Si6–O5", "group": "O(Si)", "length_ang": 1.638, "bond_order": 0.69, "charge": -1.02, "hydrogen_bonds_accepted": 0, "angle_from_the_leaving_atom": 87}, {"atoms": "Si6–O7", "group": "OH", "length_ang": 1.668, "bond_order": 0.69, "charge": -0.85, "hydrogen_bonds_accepted": 1, "angle_from_the_leaving_atom": 82}, {"atoms": "Si6–O8", "group": "OH", "length_ang": 1.653, "bond_order": 0.72, "charge": -0.89, "hydrogen_bonds_accepted": 0, "angle_from_the_leaving_atom": 84}, {"atoms": "Si6–F14", "group": "F", "length_ang": 1.667, "bond_order": 0.55, "charge": -0.62, "hydrogen_bonds_accepted": 0, "angle_from_the_leaving_atom": 176}]}, {"point": "saddle 4", "what": "Between the two ends of its descents, Si6–O9 breaks.", "unstable_mode_per_cm": "102i", "that_mode_mostly_changes": ["Si6–O9"], "free_energy_at_25_C_kJ_per_mol": {"ωB97M-V": 34.5, "PBE0-D3(BJ)": 41.7, "r²SCAN-D4": 36.6, "LC-ωPBE-D3(BJ)": 44.9, "ωB97M-V in C-PCM": 34.0}, "energy_without_thermal_terms_by_ωB97M-V_kJ_per_mol": -48.7, "centre": "Si6", "centre's_charge": 1.98, "centre's_neighbours": [{"atoms": "Si6–O9", "group": "OH(Si), which leaves", "length_ang": 2.231, "bond_order": 0.2, "charge": -0.87, "hydrogen_bonds_accepted": 0}, {"atoms": "Si6–O5", "group": "O(Si)", "length_ang": 1.624, "bond_order": 0.72, "charge": -1.01, "hydrogen_bonds_accepted": 0, "angle_from_the_leaving_atom": 83}, {"atoms": "Si6–O7", "group": "OH", "length_ang": 1.655, "bond_order": 0.71, "charge": -0.86, "hydrogen_bonds_accepted": 1, "angle_from_the_leaving_atom": 79}, {"atoms": "Si6–O8", "group": "OH", "length_ang": 1.643, "bond_order": 0.73, "charge": -0.88, "hydrogen_bonds_accepted": 1, "angle_from_the_leaving_atom": 81}, {"atoms": "Si6–F14", "group": "F", "length_ang": 1.644, "bond_order": 0.58, "charge": -0.61, "hydrogen_bonds_accepted": 0, "angle_from_the_leaving_atom": 177}]}, {"point": "the products' complex", "molecules": "Si₂H₅O₆F + SiH₄O₄ + H₃O⁺ + 3 H₂O", "free_energy_at_25_C_kJ_per_mol": {"ωB97M-V": 3.8, "PBE0-D3(BJ)": -1.7, "r²SCAN-D4": -1.0, "LC-ωPBE-D3(BJ)": 10.9, "ωB97M-V in C-PCM": 4.7}, "energy_without_thermal_terms_by_ωB97M-V_kJ_per_mol": -80.6, "centre": "Si6", "centre's_charge": 2.02, "centre's_neighbours": [{"atoms": "Si6–O9", "group": "OH(Si), which leaves", "length_ang": 3.609, "bond_order": 0, "charge": -0.9, "hydrogen_bonds_accepted": 1}, {"atoms": "Si6–O5", "group": "O(Si)", "length_ang": 1.619, "bond_order": 0.71, "charge": -1.02, "hydrogen_bonds_accepted": 0}, {"atoms": "Si6–O7", "group": "OH", "length_ang": 1.624, "bond_order": 0.76, "charge": -0.9, "hydrogen_bonds_accepted": 1}, {"atoms": "Si6–O8", "group": "OH", "length_ang": 1.612, "bond_order": 0.8, "charge": -0.92, "hydrogen_bonds_accepted": 0}, {"atoms": "Si6–F14", "group": "F", "length_ang": 1.604, "bond_order": 0.63, "charge": -0.58, "hydrogen_bonds_accepted": 0}]}], "barrier": {"at_25_C_kJ_per_mol": {"ωB97M-V": 54.4, "PBE0-D3(BJ)": 54.0, "r²SCAN-D4": 47.1, "LC-ωPBE-D3(BJ)": 58.7, "ωB97M-V in C-PCM": 58.5}, "range_over_the_methods_kJ_per_mol": 11.6, "that_range_as_percent_of_ωB97M-V's_barrier": 21, "by_ωB97M-V_it_runs": "from the separate reactants to saddle 1", "its_parts_by_ωB97M-V_kJ_per_mol": {"energy_in_a_vacuum": -91.3, "the_continuum": 62.0, "zero_point_energy": 20.0, "thermal_enthalpy": -5.2, "minus_T_times_entropy": 68.8}, "the_same_rise_by_the_structures'_B3LYP-D4_kJ_per_mol": 47.3}, "rates": [{"celsius": 25, "barrier_by_ωB97M-V_kJ_per_mol": 54.4, "log10_of_the_rate_per_second_with_1_mol_per_L_of_etchant_with_its_parts_together": {"ωB97M-V": 3.3, "PBE0-D3(BJ)": 3.3, "r²SCAN-D4": 4.5, "LC-ωPBE-D3(BJ)": 2.5, "ωB97M-V in C-PCM": 2.5}}, {"celsius": 80, "barrier_by_ωB97M-V_kJ_per_mol": 67.1, "log10_of_the_rate_per_second_with_1_mol_per_L_of_etchant_with_its_parts_together": {"ωB97M-V": 2.9, "PBE0-D3(BJ)": 3.0, "r²SCAN-D4": 4.0, "LC-ωPBE-D3(BJ)": 2.3, "ωB97M-V in C-PCM": 2.3}}], "another_path": {"mechanism": "associative: the centre takes a new group, and the bond breaks afterwards", "points": ["the reactants' complex", {"point": "saddle 5", "what": "Between the two ends of its descents, Si6–F14 forms and H27 moves from F14 to O16.", "unstable_mode_per_cm": "209i", "that_mode_mostly_changes": ["Si6–F14", "F14–H27"], "free_energy_at_25_C_kJ_per_mol": {"ωB97M-V": 56.3, "PBE0-D3(BJ)": 55.5, "r²SCAN-D4": 50.2, "LC-ωPBE-D3(BJ)": 59.9, "ωB97M-V in C-PCM": 50.4}, "energy_without_thermal_terms_by_ωB97M-V_kJ_per_mol": -21.7, "centre": "Si6", "centre's_charge": 1.94, "centre's_neighbours": [{"atoms": "Si6–O9", "group": "O(Si), which leaves", "length_ang": 1.638, "bond_order": 0.69, "charge": -1.01, "hydrogen_bonds_accepted": 0}, {"atoms": "Si6–O5", "group": "O(Si)", "length_ang": 1.629, "bond_order": 0.68, "charge": -1.01, "hydrogen_bonds_accepted": 0, "angle_from_the_leaving_atom": 114}, {"atoms": "Si6–O7", "group": "OH", "length_ang": 1.641, "bond_order": 0.77, "charge": -0.9, "hydrogen_bonds_accepted": 0, "angle_from_the_leaving_atom": 118}, {"atoms": "Si6–O8", "group": "OH", "length_ang": 1.709, "bond_order": 0.6, "charge": -0.86, "hydrogen_bonds_accepted": 1, "angle_from_the_leaving_atom": 100}, {"atoms": "Si6–F14", "group": "F", "length_ang": 2.123, "bond_order": 0.24, "charge": -0.61, "hydrogen_bonds_accepted": 1, "angle_from_the_leaving_atom": 84}], "other_changing_bonds": [{"atoms": "F14–H27", "length_ang": 1.274, "bond_order": 0.29}, {"atoms": "O16–H27", "length_ang": 1.103, "bond_order": 0.53}]}, "intermediate 2", "saddle 3", "intermediate 3", "saddle 4", "the products' complex"], "barrier_at_25_C_kJ_per_mol": {"ωB97M-V": 56.3, "PBE0-D3(BJ)": 55.5, "r²SCAN-D4": 50.2, "LC-ωPBE-D3(BJ)": 59.9, "ωB97M-V in C-PCM": 50.4}}, "net_reaction": {"about": "That bond's reaction with the neutral reagent, between separate molecules in the continuum with no explicit water, each at 1 mol/L but for water, which is pure. Against eight measured equilibria, ωB97M-V's net reactions are 28 kJ/mol (109%) too favourable for the four in which HF replaces a borate's OH, and 6 (47%) off on average for the rest. Against the NBS tables (Wagman et al., J. Phys. Chem. Ref. Data 11, Suppl. 2, 1982), ωB97M-V in SMD hydrates a lone HF 14 kJ/mol (43%) too weakly, and a water 4 kJ/mol (16%) too strongly, which by itself makes the side with HF too high.", "smiles": "F + O[Si](O)(O)O[Si](O)(O)O[Si](O)(O)O >> O[Si](O)(O)O + O[Si](O)(O)O[Si](O)(O)F", "free_energy_at_25_C_kJ_per_mol": {"ωB97M-V": -29.6, "PBE0-D3(BJ)": -25.5, "r²SCAN-D4": -30.4, "LC-ωPBE-D3(BJ)": -26.1, "CCSD(T)": -30.9, "ωB97M-V in C-PCM": -24.8}, "energy_without_thermal_terms_by_ωB97M-V_kJ_per_mol": -5.0}, "other_saddles_or_held_points": {"about": "These are the structures' own B3LYP-D4 energies, with no thermal terms, above the reactants' complex. None is on the paths above.", "list": [{"between": ["the products' complex", "intermediate 2"], "is_a_saddle": true, "energy_kJ_per_mol": 50.1, "changing_bonds_ang": ["Si–O 1.92", "O–H 1.25", "O–H 1.17"]}]}, "starts_in_the_search": 10312, "series": ["Si(OH)–OSi(OH)₃, with OH or OSi(OH)₃ on the centre, in which what changes is the number of OSi(OH)₃ groups on the centre", "Si(OSi(OH)₃)(OH)₂–OSi(OH)₃ with each etchant"], "structures_ang": {"the separate cluster": ["O 1.073 -2.016 0.467", "Si 1.214 -0.681 1.416", "O -0.103 -0.438 2.345", "O 2.513 -0.868 2.373", "O 1.410 0.538 0.356", "Si 0.749 1.548 -0.737", "O 1.774 1.749 -1.986", "O 0.421 3.015 -0.118", "O -0.682 0.932 -1.205", "Si -1.710 -0.326 -1.095", "O -0.982 -1.737 -1.448", "O -2.918 -0.219 -2.176", "O -2.220 -0.269 0.472", "H 0.995 -2.886 0.890", "H -0.952 -0.325 1.865", "H 2.686 -0.236 3.087", "H 2.214 0.976 -2.373", "H 1.152 3.593 0.148", "H -0.233 -1.998 -0.869", "H -3.505 0.552 -2.172", "H -2.897 -0.902 0.760"], "the reactants' complex": ["O -2.247 -0.067 -1.366", "Si -2.340 -1.100 -0.076", "O -1.892 -2.601 -0.496", "O -3.862 -1.078 0.487", "O -1.409 -0.523 1.126", "Si -0.035 0.086 1.723", "O -0.515 1.323 2.681", "O 0.802 -0.982 2.607", "O 0.892 0.629 0.499", "Si 1.223 0.861 -1.063", "O 2.857 0.808 -1.169", "O 0.493 -0.245 -2.010", "O 0.595 2.327 -1.459", "F 2.357 -2.514 1.018", "O -2.347 3.015 1.496", "O 4.112 -1.059 0.380", "O 0.739 -2.772 -1.170", "O -2.045 2.541 -0.938", "H -1.415 -0.138 -1.886", "H -0.945 -2.762 -0.741", "H -4.591 -1.372 -0.080", "H 0.134 1.788 3.232", "H 1.385 -1.611 2.124", "H 3.294 0.871 -2.033", "H 0.670 -1.209 -1.826", "H 0.815 2.741 -2.309", "H 3.165 -1.851 0.739", "H -3.239 2.773 1.794", "H -1.065 2.596 -1.131", "H -1.729 2.439 2.007", "H 4.501 -0.630 1.161", "H 3.726 -0.331 -0.172", "H 1.341 -2.775 -0.392", "H 1.040 -3.489 -1.750", "H -2.184 2.736 0.096", "H -2.282 1.577 -1.104"], "saddle 1": ["O -0.475 -3.327 0.610", "Si -1.476 -2.042 0.496", "O -2.994 -2.470 0.918", "O -1.549 -1.553 -1.065", "O -0.945 -0.828 1.437", "Si 0.342 0.078 1.872", "O 1.108 -0.136 3.307", "O -0.631 1.402 2.390", "O 1.163 0.802 0.666", "Si 1.553 1.699 -0.606", "O 0.548 1.401 -1.868", "O 1.563 3.297 -0.309", "O 3.087 1.208 -0.945", "F 1.482 -1.604 1.329", "O 0.766 -1.274 -2.448", "O 2.707 -1.499 -0.773", "O -2.121 1.095 -1.328", "O -2.565 2.064 1.006", "H 0.426 -3.053 0.881", "H -3.161 -2.797 1.814", "H -1.875 -0.631 -1.226", "H 1.771 -0.843 3.300", "H -3.368 1.648 1.369", "H 0.611 0.489 -2.250", "H 0.730 3.775 -0.173", "H 3.562 1.586 -1.702", "H 2.210 -1.553 0.153", "H -0.170 2.171 2.758", "H -0.093 -1.526 -2.021", "H 0.786 -1.694 -3.322", "H 1.976 -1.530 -1.490", "H 3.099 -0.588 -0.838", "H -2.715 1.417 -2.025", "H -1.204 1.348 -1.600", "H -1.728 1.782 1.624", "H -2.420 1.687 0.060"], "intermediate 1": ["O -0.422 -1.488 -1.852", "Si -1.244 -2.139 -0.589", "O -1.045 -3.753 -0.633", "O -2.849 -1.819 -0.677", "O -0.784 -1.459 0.802", "Si 0.318 -0.547 1.603", "O 0.584 -0.725 3.212", "O -1.221 0.621 2.090", "O 0.965 0.722 0.786", "Si 0.824 1.723 -0.476", "O -0.408 1.252 -1.454", "O 0.667 3.258 0.024", "O 2.214 1.496 -1.322", "F 1.638 -1.563 1.237", "O -0.425 3.176 2.539", "O 3.183 -0.954 -0.843", "O 2.055 -2.343 -2.554", "O -2.778 0.953 -0.100", "H -0.390 -0.502 -1.890", "H -0.154 -4.134 -0.656", "H -3.356 -2.146 -1.437", "H -0.061 -0.316 3.807", "H -1.887 0.733 1.358", "H -1.327 1.325 -1.094", "H 0.287 3.380 0.929", "H 2.376 1.934 -2.172", "H 2.704 -1.191 -0.004", "H -0.965 1.545 2.357", "H -1.136 3.802 2.752", "H 0.231 3.285 3.247", "H 2.742 -1.561 -1.616", "H 2.933 -0.007 -1.053", "H 2.282 -2.094 -3.464", "H 1.109 -2.077 -2.420", "H -3.114 0.068 -0.356", "H -3.545 1.545 -0.081"], "saddle 2": ["O -1.180 -3.750 0.466", "Si -1.160 -2.164 0.111", "O -2.670 -1.765 -0.375", "O -0.015 -1.831 -1.050", "O -0.804 -1.194 1.328", "Si 0.047 0.045 2.028", "O 0.083 0.333 3.659", "O -1.415 1.074 1.903", "O 0.945 0.981 0.992", "Si 0.897 1.806 -0.390", "O 0.106 0.947 -1.543", "O 0.194 3.275 -0.308", "O 2.473 2.074 -0.772", "F 1.448 -1.030 2.207", "O 4.098 -0.122 -0.821", "O 2.521 -1.838 0.021", "O -2.429 1.983 -1.927", "O -3.199 0.826 0.292", "H -0.350 -4.219 0.643", "H -3.172 -2.315 -0.995", "H -0.046 -2.317 -1.891", "H 0.824 -0.085 4.123", "H -2.330 0.971 1.065", "H 0.119 -0.034 -1.495", "H -0.774 3.338 -0.289", "H 2.681 2.692 -1.490", "H 2.207 -1.526 0.924", "H -1.378 1.955 2.302", "H 3.588 0.726 -0.856", "H 4.387 -0.299 -1.731", "H 1.702 -1.862 -0.542", "H 3.199 -1.107 -0.372", "H -2.913 1.678 -2.710", "H -1.536 1.574 -1.987", "H -2.957 1.312 -0.562", "H -3.192 -0.132 0.045"], "intermediate 2": ["O -1.193 -3.744 0.457", "Si -1.153 -2.156 0.115", "O -2.662 -1.740 -0.369", "O -0.010 -1.827 -1.049", "O -0.788 -1.198 1.335", "Si 0.049 0.062 2.027", "O 0.112 0.340 3.662", "O -1.380 1.084 1.886", "O 0.981 0.966 0.982", "Si 0.900 1.805 -0.389", "O 0.082 0.960 -1.535", "O 0.204 3.276 -0.282", "O 2.468 2.072 -0.808", "F 1.460 -1.034 2.214", "O 4.105 -0.118 -0.803", "O 2.515 -1.834 0.040", "O -2.452 1.964 -1.903", "O -3.221 0.809 0.255", "H -0.370 -4.224 0.637", "H -3.168 -2.280 -0.995", "H -0.042 -2.315 -1.889", "H 0.853 -0.090 4.112", "H -2.431 0.964 0.966", "H 0.103 -0.021 -1.499", "H -0.759 3.338 -0.192", "H 2.660 2.673 -1.544", "H 2.194 -1.517 0.943", "H -1.334 1.950 2.315", "H 3.591 0.726 -0.860", "H 4.411 -0.305 -1.705", "H 1.702 -1.856 -0.530", "H 3.194 -1.110 -0.350", "H -2.925 1.654 -2.691", "H -1.547 1.578 -1.959", "H -2.968 1.306 -0.609", "H -3.182 -0.157 0.016"], "saddle 3": ["O -2.583 -2.153 1.075", "Si -1.973 -1.359 2.391", "O -2.403 -2.246 3.690", "O -2.591 0.135 2.573", "O -0.375 -1.352 2.159", "Si 0.928 -0.525 1.569", "O 1.843 -1.270 0.371", "O 1.143 1.063 2.020", "O -0.111 0.114 0.147", "Si -0.565 1.636 -0.276", "O -1.111 1.659 -1.798", "O 0.698 2.677 -0.140", "O -1.779 2.024 0.756", "F 1.957 -1.106 2.782", "O 2.296 -0.374 -2.005", "O -1.100 -1.725 -1.064", "O 2.915 2.068 -1.688", "O 0.097 -0.164 -3.430", "H -3.543 -2.267 0.989", "H -2.239 -1.898 4.579", "H -2.340 0.851 1.944", "H 2.586 -1.799 0.699", "H 1.703 1.193 2.799", "H -0.683 1.075 -2.472", "H 1.147 2.553 0.722", "H -2.155 2.917 0.783", "H 2.580 0.619 -1.895", "H -0.565 -0.813 -0.520", "H 1.450 -0.367 -2.556", "H 2.082 -0.742 -1.077", "H -1.740 -2.060 -0.372", "H -0.455 -2.434 -1.231", "H 2.960 2.556 -2.526", "H 2.136 2.432 -1.207", "H 0.259 0.037 -4.367", "H -0.469 -0.954 -3.423"], "intermediate 3": ["O -2.625 -2.043 0.950", "Si -1.982 -1.358 2.301", "O -2.430 -2.297 3.556", "O -2.525 0.150 2.579", "O -0.377 -1.396 2.070", "Si 0.968 -0.571 1.634", "O 1.894 -1.217 0.406", "O 1.092 1.022 2.057", "O -0.095 0.157 0.090", "Si -0.545 1.708 -0.294", "O -1.060 1.773 -1.821", "O 0.738 2.707 -0.107", "O -1.755 2.055 0.749", "F 1.938 -1.156 2.857", "O 2.287 -0.341 -2.028", "O -0.982 -1.859 -1.225", "O 2.907 2.103 -1.744", "O -0.013 -0.272 -3.267", "H -3.588 -2.125 0.873", "H -2.241 -2.006 4.461", "H -2.288 0.875 1.956", "H 2.636 -1.768 0.701", "H 1.604 1.200 2.860", "H -0.683 1.143 -2.485", "H 1.173 2.579 0.760", "H -2.111 2.952 0.837", "H 2.563 0.657 -1.938", "H -0.412 -0.619 -0.501", "H 1.419 -0.361 -2.550", "H 2.106 -0.693 -1.095", "H -1.706 -2.077 -0.592", "H -0.360 -2.603 -1.174", "H 2.912 2.592 -2.582", "H 2.158 2.472 -1.222", "H -0.063 -0.412 -4.226", "H -0.553 -0.973 -2.843"], "saddle 4": ["O -2.652 -1.914 0.799", "Si -2.043 -1.294 2.200", "O -2.438 -2.201 3.497", "O -2.560 0.224 2.463", "O -0.432 -1.415 2.059", "Si 0.973 -0.665 1.741", "O 1.856 -1.262 0.475", "O 1.079 0.935 2.101", "O -0.162 0.174 0.012", "Si -0.561 1.722 -0.366", "O -0.937 1.871 -1.933", "O 0.717 2.689 -0.014", "O -1.855 2.080 0.574", "F 1.884 -1.278 2.964", "O 2.362 -0.300 -1.926", "O -0.970 -1.902 -1.373", "O 2.922 2.154 -1.633", "O 0.138 -0.242 -3.285", "H -3.611 -1.892 0.654", "H -3.361 -2.247 3.788", "H -2.376 0.923 1.794", "H 2.586 -1.852 0.724", "H 1.570 1.153 2.908", "H -0.549 1.220 -2.568", "H 1.100 2.459 0.858", "H -2.143 2.996 0.704", "H 2.634 0.697 -1.800", "H -0.430 -0.590 -0.586", "H 1.525 -0.314 -2.502", "H 2.124 -0.669 -1.018", "H -1.701 -2.064 -0.732", "H -0.359 -2.648 -1.258", "H 3.747 2.311 -1.147", "H 2.201 2.484 -1.048", "H -0.420 -0.943 -2.883", "H 0.144 -0.397 -4.243"], "the products' complex": ["O 1.458 -0.179 2.915", "Si 2.135 0.145 1.455", "O 3.734 0.416 1.500", "O 1.350 1.465 0.897", "O 1.959 -1.118 0.452", "Si 1.053 -2.298 -0.187", "O 0.468 -1.845 -1.632", "O -0.126 -2.820 0.780", "O -2.087 -0.993 1.024", "Si -2.078 0.356 1.957", "O -3.591 0.865 2.298", "O -1.286 0.033 3.338", "O -1.301 1.585 1.195", "F 2.033 -3.554 -0.372", "O 1.868 -0.018 -3.047", "O -2.110 -0.824 -1.653", "O 0.983 2.002 -1.655", "O -1.558 1.792 -1.486", "H 1.786 -0.929 3.438", "H 4.083 1.158 2.016", "H 0.378 1.569 1.102", "H 0.999 -1.224 -2.197", "H -0.884 -2.206 0.965", "H -4.256 0.225 2.592", "H -0.311 -0.088 3.288", "H -1.504 1.761 0.239", "H 2.833 -0.126 -2.990", "H -2.262 -0.918 0.047", "H -0.045 1.944 -1.668", "H 1.667 0.033 -3.997", "H -1.245 -1.276 -1.788", "H -2.751 -1.265 -2.232", "H 1.249 1.824 -0.700", "H 1.347 1.241 -2.221", "H -2.137 2.401 -1.972", "H -1.852 0.866 -1.697"], "saddle 5": ["O -1.194 -3.462 1.551", "Si -1.257 -2.211 0.511", "O -2.804 -1.655 0.545", "O -0.778 -2.645 -0.997", "O -0.347 -0.955 0.895", "Si 0.522 0.089 1.794", "O 1.082 -0.266 3.295", "O -0.823 1.011 2.305", "O 1.335 1.209 0.918", "Si 1.367 2.078 -0.442", "O 0.274 1.565 -1.543", "O 0.984 3.643 -0.221", "O 2.909 1.842 -0.982", "F 2.138 -1.179 1.258", "O 0.841 -0.958 -2.383", "O 3.013 -0.903 -0.935", "O -2.387 2.108 -1.228", "O -2.963 0.968 0.957", "H -0.414 -4.037 1.571", "H -3.562 -2.254 0.470", "H -1.175 -3.409 -1.443", "H 1.892 -0.797 3.299", "H -2.107 1.053 1.537", "H 0.404 0.658 -1.925", "H 1.429 4.157 0.469", "H 3.207 2.303 -1.782", "H 2.622 -1.053 0.085", "H -0.655 1.774 2.877", "H 0.219 -1.614 -1.983", "H 0.883 -1.156 -3.332", "H 2.233 -1.039 -1.567", "H 3.236 0.060 -1.010", "H -2.877 1.747 -1.984", "H -1.434 1.911 -1.406", "H -2.757 1.427 0.045", "H -3.057 -0.012 0.777"]}, "run_times": ["search by a learned potential (OrbMol-v2) plus a model of solvation (36 atoms): 974 s on 32 vCPUs (AMD EPYC).", "convergence of saddles, with the descents to their ends, by B3LYP-D4 in C-PCM water, in PySCF, 6 runs (36 atoms): 1,143 to 1,718 s each on 16 vCPUs (AMD EPYC, Intel Xeon).", "relaxation of the lowest candidates by B3LYP-D4 in C-PCM water, in PySCF, 6 runs (36 atoms): 71 to 1,012 s each on 16 vCPUs (AMD EPYC, Intel Xeon).", "vibrations by B3LYP-D4 in C-PCM water, in PySCF, 20 runs (36 atoms): 786 to 1,769 s each on 32 vCPUs (AMD EPYC, Intel Xeon).", "def2-TZVPD single points in PySCF, in four functionals in SMD water, and in ωB97M-V also in C-PCM and a vacuum, 11 runs (36 atoms): 753 to 1,053 s each on 16 vCPUs (AMD EPYC, Intel Xeon).", "search by a learned potential (OrbMol-v2) plus a model of solvation, 3 runs (14 to 21 atoms): 110 to 392 s each on 16 vCPUs (AMD EPYC, Intel Xeon).", "relaxation of the lowest candidates by B3LYP-D4 in C-PCM water, in PySCF, 2 runs (14 to 21 atoms): 283 to 318 s each on 8 vCPUs (AMD EPYC, Intel Xeon).", "vibrations by B3LYP-D4 in C-PCM water, in PySCF, 2 runs (14 to 21 atoms): 184 to 571 s each on 16 vCPUs (AMD EPYC).", "relaxation of the lowest candidates by B3LYP-D4 in C-PCM water, in PySCF, 3 runs (2 to 15 atoms): 12 to 165 s each on 4 vCPUs (AMD EPYC, Intel Xeon).", "vibrations by B3LYP-D4 in C-PCM water, in PySCF, 3 runs (2 to 15 atoms): 7 to 311 s each on 4 vCPUs (AMD EPYC).", "search by a learned potential (OrbMol-v2) plus a model of solvation, 2 runs (2 to 9 atoms): 11 to 208 s each on 4 vCPUs (AMD EPYC).", "def2-TZVPD single points in PySCF, in four functionals in SMD water, and in ωB97M-V also in C-PCM and a vacuum, 5 runs (2 to 21 atoms): 11 to 960 s each on 4 vCPUs (AMD EPYC, Intel Xeon)."]}